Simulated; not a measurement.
{"formula": "Ba3Al2N4", "space_group": "Pnna", "property": "dielectric response", "method": {"name": "r²SCAN perturbation theory, at 0 K", "program": "dft", "known_error": "In our tests against measurements, in r²SCAN, electronic permittivities of main-group and closed-shell compounds were typically 4% too high (65 crystals), and static ones from 20 to 40 were 16% off (20, mostly measured at room temperature)."}, "notes": ["The indices and the reflectance, at normal incidence, hold well below the gap and above the vibrations, and the polarisability is by Clausius and Mossotti's relation. A single permittivity is a mean over directions, and the single index and the reflectance follow from the mean electronic permittivity. The principal indices are listed lowest first, and the birefringence is their spread.", "Tensors have x along a and y in the plane of a and b, and a Born tensor is that of the atom at its site's listed position, with a row for each direction of the field. An element's sites are numbered in the structure's order.", "The listed frequencies are harmonic, at Γ and transverse, with each degenerate set given once. Stability away from Γ wasn't calculated.", "The remaining notes are on the crystal's structure and ground state.", "The gap in r²SCAN is typically 20 to 30% too narrow, by our tests."], "values": {"static_permittivity": 28.7, "electronic_permittivity": 5.95, "ionic_permittivity": 22.8, "refractive_index": 2.44, "principal_refractive_indices": [2.416, 2.426, 2.474], "birefringence": 0.058, "reflectance_below_the_gap": 0.175, "electronic_polarisability_Å3_per_formula_unit": 23.7, "static_permittivity_tensor": [[22.6, 0, 0], [0, 43.2, 0], [0, 0, 20.3]], "electronic_permittivity_tensor": [[5.84, 0, 0], [0, 5.89, 0], [0, 0, 6.12]], "born_charges_e": [{"site": "Ba1", "mean": 2.83, "tensor": [[3.0, -0.06, 0], [-0.11, 2.44, 0], [0, 0, 3.06]]}, {"site": "Ba2", "mean": 2.69, "tensor": [[2.7, -0.34, 0.24], [-0.37, 2.66, -0.01], [0.17, 0.07, 2.71]]}, {"site": "Al1", "mean": 2.13, "tensor": [[1.84, -0.15, 0], [-0.19, 2.8, 0], [0, 0, 1.77]]}, {"site": "Al2", "mean": 2.13, "tensor": [[1.68, 0, 0], [0, 2.87, -0.06], [0, -0.03, 1.83]]}, {"site": "N1", "mean": -3.08, "tensor": [[-3.06, -0.18, -0.53], [-0.08, -3.15, 0.05], [-0.39, 0.06, -3.02]]}, {"site": "N2", "mean": -3.16, "tensor": [[-2.89, 0.27, -0.39], [0.23, -3.56, -0.02], [-0.38, 0, -3.02]]}], "infrared_active_frequencies_cm-1": [27, 43, 51, 67, 77, 85, 96, 97, 101, 111, 121, 141, 169, 170, 170, 191, 234, 277, 294, 332, 339, 347, 359, 396, 399, 420, 488, 497, 498, 530, 546, 560, 567, 606, 607, 622, 656, 660, 685], "permittivity_that_each_adds": [5.92, 0.59, 0.52, 0.65, 1.62, 0.25, 2.71, 0.33, 0.04, 0.0, 0.03, 0.0, 0.03, 3.25, 3.74, 0.42, 0.02, 0.05, 0.02, 0.05, 0.02, 0.01, 0.02, 0.02, 0.02, 0.0, 0.12, 0.07, 0.05, 0.85, 0.02, 0.44, 0.55, 0.11, 0.13, 0.01, 0.07, 0.02, 0.0], "other_optical_frequencies_cm-1": [33, 54, 56, 60, 70, 72, 75, 77, 77, 91, 92, 95, 108, 112, 112, 117, 120, 124, 127, 129, 131, 136, 136, 168, 175, 185, 185, 200, 219, 253, 273, 275, 284, 288, 290, 333, 334, 356, 358, 372, 377, 380, 416, 421, 425, 486, 495, 496, 501, 509, 517, 545, 553, 567, 567, 571, 581, 584, 616, 622, 646, 647, 657, 658, 658, 694], "highest_polar_longitudinal_frequency_cm-1": 716}, "structure": {"cell": {"a": 6.208, "b": 10.192, "c": 10.07}, "sites": [["Ba", "4c", 0.25, 0, 0.0925], ["Ba", "8e", 0.1174, 0.156, 0.4144], ["Al", "4c", 0.25, 0, 0.7682], ["Al", "4d", 0.6736, 0.25, 0.25], ["N", "8e", 0.0354, 0.0991, 0.6721], ["N", "8e", 0.1436, 0.6452, 0.633]], "relaxed_in": "r²SCAN", "starting_structure": "a calculated one from the Materials Project"}, "ground_state": {"method": "r²SCAN", "program": "dft", "energy_above_hull_meV_per_atom": 0, "magnetic_order": "none"}, "notes_on_the_results": {"notes": ["Of the 22.8 that the ions add to the mean permittivity, 5.92 comes from the vibration at 27 cm⁻¹ (kinetic energy 77% Ba and 14% N), 3.74 from that at 170 cm⁻¹ (52% N, 27% Al and 21% Ba) and 3.25 from that at 170 cm⁻¹ (47% N, 28% Al and 25% Ba). The polar vibrations' mean frequency, weighted by what each adds and taken over inverse squares, is 48 cm⁻¹.", "The lowest optical vibration's kinetic energy is 77% Ba and 14% N, and the highest one's 70% N and 30% Al.", "The structure's symmetry forbids piezoelectricity."]}, "run_times": {"this_property": ["r²SCAN DFPT Γ-point phonons, permittivity and Born charges with their ground state (36 atoms, 24 k-points, further k-points of its own for the field's response): 2.8 min on 16 vCPUs (AMD EPYC).", "r²SCAN DFPT Γ-point phonons with their ground state (36 atoms, 90 k-points): 4.6 min on 16 vCPUs (AMD EPYC).", "Together these used 2.0 vCPU-hours."]}}